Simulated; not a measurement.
{"formula": "C20H14O10Zn", "space_group": "P-1", "property": "band gap under pressure", "method": {"name": "r²SCAN+rVV10, from cells of slightly less and more volume with the shape and atoms relaxed, at 0 K", "program": "dft", "known_error": "In our tests of r²SCAN on nine mostly stiff crystals without moments, the gap's dE/d ln V was on average 1.0 eV from the measured one and its dE/dP 7 meV per GPa, though a soft crystal's error per GPa can be many times that."}, "notes": ["Its molecules, chains or layers are only weakly bound to one another, so the modulus, and any slope per GPa, is rough.", "The remaining notes are on the crystal's structure and ground state.", "In a crystal of molecules, the gap in r²SCAN+rVV10 was typically 35 to 45% narrower than by G₀W₀ in our tests."], "caution": "Some of these results are doubtful; see the notes after them.", "structure": {"cell": {"a": 6.54, "b": 6.691, "c": 10.324, "alpha": 84.52, "beta": 89.52, "gamma": 66.65}, "sites": [["Zn", "1a", 0, 0, 0], ["H", "2i", 0.1312, 0.3079, 0.9283], ["H", "2i", 0.0873, 0.3116, 0.4592], ["H", "2i", 0.129, 0.5893, 0.0724], ["H", "2i", 0.1597, 0.3147, 0.6961], ["H", "2i", 0.156, 0.8059, 0.3794], ["H", "2i", 0.2258, 0.2928, 0.2323], ["H", "2i", 0.461, 0.7483, 0.225], ["C", "2i", 0.2197, 0.8127, 0.7597], ["C", "2i", 0.2502, 0.2892, 0.4963], ["C", "2i", 0.2914, 0.2903, 0.627], ["C", "2i", 0.3223, 0.7767, 0.4138], ["C", "2i", 0.3664, 0.7756, 0.5451], ["C", "2i", 0.3895, 0.2651, 0.2713], ["C", "2i", 0.4213, 0.258, 0.4074], ["C", "2i", 0.4397, 0.7647, 0.8117], ["C", "2i", 0.484, 0.7534, 0.9551], ["C", "2i", 0.4946, 0.7433, 0.3283], ["O", "2i", -0.0008, 0.2859, 0.8989], ["O", "2i", 0.0472, 0.8537, 0.8198], ["O", "2i", 0.1952, 0.811, 0.6282], ["O", "2i", 0.3245, 0.3732, 0.0017], ["O", "2i", 0.334, 0.8715, 0.0249]], "relaxed_in": "r²SCAN+rVV10", "starting_structure": "a measured one from the Crystallography Open Database"}, "values": {"gap_slope_with_pressure_meV_per_GPa": -4.0, "gap_slope_with_log_volume_eV": 0.08, "least_direct_gap_slope_with_log_volume_eV": -0.36, "hydrostatic_bulk_modulus_GPa": 19.4}, "ground_state": {"method": "r²SCAN+rVV10", "program": "dft", "energy_above_hull_meV_per_atom": 190, "band_gap_eV": 2.71, "magnetic_order": "none"}, "notes_on_the_results": {"notes": ["With 2% less and more volume (steps of 0.02 in ln V), and the shape and atoms relaxed, the pressure changes by +0.42 and −0.36 GPa, which is a bulk modulus of 19.4 GPa. Each 1% of volume changes a by 0.33%, b by 0.60% and c by 0.19%, and the angles too.", "The r²SCAN+rVV10 gap changes by −5 meV when squeezed and by −2 meV when stretched, so dE/d ln V is 0.08 eV and dE/dP is −4.0 meV per GPa. The two sides differ, so that slope is rough.", "The least direct gap changes by +6 meV when squeezed and by −8 meV when stretched, so its dE/d ln V is −0.36 eV and its dE/dP is 18.3 meV per GPa.", "A slope of under 1 eV in the volume is within the method's error, so even its sign is unsure."]}, "run_times": {"this_property": ["r²SCAN+rVV10 relaxation in a fixed cell, 11 runs (45 atoms, 90 k-points): from 20 s (6 steps) to 1.9 min (8 steps) on 16 vCPUs, summing to 12 min.", "r²SCAN+rVV10 single point with band energies, 3 runs (45 atoms): from 12 s (24 k-points, bands at 47 k-points) to 23 s (32 k-points, bands at 47 k-points) on 16 vCPUs (Intel Xeon), summing to 51 s.", "Together these used 3.4 vCPU-hours."]}}